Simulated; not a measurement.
{"formula": "Ca3In2As4", "space_group": "Pnnm", "property": "point defect", "of": {"defect": "As on In's site"}, "method": {"name": "HSE06 supercell at one k-point, with the atoms held where r²SCAN+rVV10 left them after a search in PBEsol, and corrected for its size", "program": "VASP 6.6.1, with our DFT code for the band gap and the permittivities, our DFT code for the step to the valence-band top, and pydefect 0.10.1 for the correction", "known_error": "This sort of defect wasn't checked systematically, but donors' levels deeper than 0.1 eV were 0.3 eV from measured ones on average, and anion vacancies' 0.5 eV. Any check of this hybrid's levels against measurement, here or in the notes, used r²SCAN's step from the supercell's highest filled level to the valence-band top. None was repeated with the hybrid's own step, which is used here. That step is calculated in our DFT code, and is taken to be the same in VASP."}, "notes": ["Charges from +2 to −2 were calculated, in a supercell of 72 atoms whose images lie 10.9 Å apart. There, at one mean-value k-point, away from Γ, VASP relaxed 18 defect structures with PBEsol, and then, with r²SCAN+rVV10, the best at each charge that the defect held. A relaxation stops, often at its first step in the second functional, once it is predicted to gain under 4 meV more in the first or 8 meV in the second, and that gain is counted. One that runs out of steps may have up to 50 meV left. The size correction (after Kumagai and Oba) uses a static permittivity of 16 to 24 by axis.", "Only the nearest neighbours are listed, so longer bonds may be left out."], "caution": "Some of these results are doubtful; see the notes after them.", "structure": {"cell": {"a": 6.606, "b": 16.095, "c": 4.314}, "sites": [["Ca", "2a", 0, 0, 0], ["Ca", "4g", 0.2779, 0.1954, 0], ["In", "4g", 0.14, 0.4117, 0], ["As", "4g", 0.2289, 0.827, 0], ["As", "4g", 0.2576, 0.5708, 0]], "relaxed_in": "r²SCAN+rVV10", "starting_structure": "a calculated one from the Materials Project"}, "values": {"host_band_gap_eV": 0.88, "stable_charges": [1, 0], "transition_levels": [{"charges": "+1/0", "above_valence_band_eV": 0.11, "below_conduction_band_eV": 0.76}]}, "ground_state": {"method": "r²SCAN+rVV10", "program": "our DFT code", "energy_above_hull_meV_per_atom": 0, "magnetic_order": "none"}, "notes_on_the_results": {"notes": ["VASP then ran HSE06 on five of the defect's structures and on the perfect cell, with the atoms held. Those are the states that were stable in r²SCAN or might become so, and the hybrid hasn't tested any other charge. The valence-band top is the perfect cell's highest level, moved by HSE06's own step from its k-point to the true top, and the gap of 0.9 eV is HSE06's by our DFT code. The step from the perfect cell's highest filled level to the valence-band top is 0.35 eV, by two HSE06 runs in our DFT code on r²SCAN+rVV10's structures: the perfect supercell at its one k-point, and the crystal's own cell on a k-mesh. Having only one k-point shifts that level, usually downwards through the exact exchange, and counting the step from it cancels that error.", "As the Fermi level rises through the gap, the defect's charge goes from +1 to 0. (+1/0) lies 0.11 eV above the valence-band top and 0.76 eV below the conduction-band bottom. No negative state was found to be stable in the gap (though the crossing (0/−2) lies only 0.02 eV inside the conduction band).", "Counting from the valence-band top, the study from r²SCAN+rVV10's energies, in the same gap, has (+1/0) at 0.05 eV; (0/−2) at 0.86 eV.", "At a charge of +1, with one unpaired electron and 73% of the atoms' spin on five As, it has 4 As at 2.50 to 2.61 Å, where In had 4 As at 2.64 to 2.69 Å. At a charge of 0, it has 4 As at 2.55 to 2.72 Å, where In had 4 As at 2.64 to 2.69 Å.", "The level (+1/0) lies so near the valence-band top that the charge +1 may not be stable.", "The remaining notes are on the crystal's structure and ground state.", "Learned potentials relaxed some other structures of this formula and put them higher, and DFT didn't calculate them, so one may still be lower.", "At its size, the gap in r²SCAN+rVV10 is typically 20 to 40% too narrow, by our tests, and can be under half the real one."]}, "run_times": {"this_property": ["Our DFT code, r²SCAN single point, 2 runs (18 atoms): 15 s (24 k-points) and 22 s (84 k-points) on 4 vCPUs (AMD EPYC).", "Our DFT code, r²SCAN single point with band energies (18 atoms, 48 k-points, bands at 90 k-points): 24 s on 16 vCPUs (AMD EPYC).", "Our DFT code, r²SCAN single point with band energies (18 atoms, 48 k-points, bands at 4 k-points): 20 s on 4 vCPUs (AMD EPYC).", "Our DFT code, HSE06 single point with band energies (18 atoms, 32 k-points, bands at 1 k-point): 1.9 min on 32 vCPUs (Intel Xeon).", "Our DFT code, r²SCAN single point with band energies (18 atoms, 64 k-points, bands at 4 k-points): 21 s on 4 vCPUs (AMD EPYC).", "Our DFT code, r²SCAN DFPT Γ-point phonons, permittivity and Born charges with their ground state (18 atoms, 84 k-points, further k-points of its own for the field's response): 8.8 min on 16 vCPUs (Intel Xeon).", "pydefect, finite-size charge corrections, 21 runs: 2 to 3 s each on 4 vCPUs, summing to 49 s.", "Our DFT code, HSE06 single point of the perfect supercell for the step to the valence-band top (72 atoms, 1 k-point): 40 s on 16 vCPUs (Intel Xeon).", "Our DFT code, HSE06 single point with band edges for the step to the valence-band top (18 atoms, 48 k-points): 41 s on 16 vCPUs (Intel Xeon).", "Its runs, timed or not, include those on the perfect crystal, and the semilocal search for the defect's structures."]}}